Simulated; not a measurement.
{"formula": "KNaWO2F4", "space_group": "P4/nmm", "property": "band gap", "method": {"name": "HSE06, without phonons or spin–orbit coupling, but for the values that name the coupling", "program": "dft"}, "notes": ["The change that spin–orbit coupling makes to the gap is from HSE06 made self-consistent with it."], "values": {"band_gap_eV": 4.07, "gap_type": "direct", "valence_top_at": "Γ", "conduction_bottom_at": "Γ", "least_direct_gap_eV": 4.07, "band_gap_with_spin_orbit_eV": 4.06, "least_direct_gap_with_spin_orbit_eV": 4.06}, "structure": {"origin_choice": 2, "cell": {"a": 5.966, "c": 8.293}, "sites": [["K", "2a", 0.75, 0.25, 0], ["Na", "2c", 0.25, 0.25, 0.2729], ["W", "2c", 0.25, 0.25, 0.7564], ["O", "2c", 0.25, 0.25, 0.5437], ["O", "2c", 0.25, 0.25, 0.9791], ["F", "8j", 0.0216, 0.0216, 0.765]], "relaxed_in": "r²SCAN", "starting_structure": "a calculated one from the Materials Project"}, "ground_state": {"method": "r²SCAN", "program": "dft", "energy_above_hull_meV_per_atom": 148, "band_gap_eV": 2.71, "band_gap_with_spin_orbit_eV": 2.7, "magnetic_order": "none"}, "notes_on_the_results": {"on_the_method": {"known_error": "In our tests on 35 oxides of early transition metals to which it gave over 4 eV, HSE06's gap was always wider than the measured one, mostly an edge of absorption, by 1.0 eV on average."}}, "run_times": {"this_property": ["HSE06 single point, 2 runs (18 atoms): 10 s (18 k-points) and 14 s (32 k-points) on 16 vCPUs (AMD EPYC).", "HSE06+SOC single point (18 atoms, 18 k-points): 65 s on 16 vCPUs (AMD EPYC).", "Together these used 24 vCPU-minutes."]}}